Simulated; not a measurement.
{"formula": "LaFeGe3", "space_group": "I4mm", "property": "Bader charges", "method": {"name": "r²SCAN, with Bader's analysis of the density", "program": "our DFT code", "known_error": "In our tests on over 100 crystals, our DFT code's and VASP's mean charges of an element differed by 0.01 e in the median, and by about 0.3 e at most, in perchlorates, where our DFT code's match a calculation with all the electrons."}, "notes": ["Sites are numbered by element in the order of the structure's list, and are given only where an element's atoms differ by 0.05 e or more.", "A Bader charge is not an oxidation state: in a salt it's usually smaller, and in an alloy it also counts how the atoms share the space.", "Our own script averages the atoms' charges, and gives any maximum of the density on a bond between two like atoms of a non-metal or metalloid to those atoms.", "Electrons between the atoms, as in an electride, count as an atom's unless the density has a maximum there.", "The remaining notes are on the crystal's structure and ground state.", "r²SCAN puts the magnetic metals Cr, Fe and Co too low in energy beside many of their compounds, so one that has been made can seem unstable, most of all where that element is among its competing phases.", "r²SCAN can give a metal moments that are too large, or that the real one lacks, and can choose the wrong order."], "structure": {"cell": {"a": 4.404, "c": 9.913}, "sites": [["La", "2a", 0, 0, 0], ["Fe", "2a", 0, 0, 0.33], ["Ge", "2a", 0, 0, 0.5633], ["Ge", "4b", 0, 0.5, 0.2404]], "relaxed_in": "r²SCAN", "starting_structure": "a measured one from the Crystallography Open Database"}, "values": {"mean_charges_e": {"La": 1.52, "Fe": -0.14, "Ge": -0.46}, "charges_of_unlike_sites_e": {"Ge1": -0.65, "Ge2": -0.36}, "mean_basin_volumes_Å3": {"La": 21.4, "Fe": 14.0, "Ge": 20.2}}, "ground_state": {"method": "r²SCAN", "program": "our DFT code", "energy_above_hull_meV_per_atom": 32, "magnetic_order": "ferromagnetic"}, "run_times": {"this_property": ["Our DFT code, r²SCAN single point with Bader charges (5 atoms, 1,024 k-points, spin-polarised): 42 s on 4 vCPUs (AMD EPYC)."]}}